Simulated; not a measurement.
{"formula": "RhInSn2", "space_group": "Cmcm", "property": "electric field gradients and quadrupole couplings", "method": {"name": "r²SCAN", "program": "dft", "known_error": "In our tests on 74 crystals, 83 quadrupole couplings of various elements lay typically 10% from the measured ones, and within 25% four times in five, though small ones can be far off."}, "notes": ["The gradients are for atoms at rest. Vzz is the tensor's principal value of largest size. A coupling is the size of eQVzz/h, for the isotope's tabulated quadrupole moment Q (Stone, IAEA, INDC(NDS)-0833, 2021).", "Spin–orbit coupling is left out, which can move the gradients at and beside In and Sn. In our tests it moved some heavy elements' by next to nothing, and Bi's in Bi₂Se₃ by over half.", "The remaining notes are on the crystal's structure and ground state.", "r²SCAN puts grey tin, the reference for Sn, about 0.1 eV per atom too far below white tin, the metal (against the real difference in Mehl et al., arXiv:2010.07168). So a metal's formation energy can be about 0.1 eV too high for each Sn atom, as our fit to measured intermetallics also finds, with a wide scatter. That changes its energy above the hull only where elemental Sn is a competing phase."], "caution": "Some of these results are doubtful; see the notes after them.", "structure": {"cell": {"a": 4.161, "b": 9.692, "c": 8.537}, "sites": [["Rh", "4c", 0, 0.2152, 0.25], ["In", "4c", 0, 0.9284, 0.25], ["Sn", "8f", 0, 0.356, 0.5485]], "relaxed_in": "r²SCAN", "starting_structure": "a calculated one from the Alexandria database"}, "values": {"sites": {"Rh": {"Vzz_1e21_V_per_m2": 1.01, "asymmetry": 0.77}, "In": {"Vzz_1e21_V_per_m2": 17.8, "asymmetry": 0.78, "Vzz_axis": "along c", "isotope": "115In", "quadrupole_coupling_size_MHz": 332, "highest_NQR_line_MHz": 52.4}, "Sn": {"Vzz_1e21_V_per_m2": 6.74, "asymmetry": 0.2}}}, "ground_state": {"method": "r²SCAN", "program": "dft", "energy_above_hull_meV_per_atom": 127, "magnetic_order": "none"}, "notes_on_the_results": {"notes": ["By Löwdin's projections, In's p orbital along the axis of Vzz holds 0.43 electrons, and the two across it 0.65 each on average. These counts move charge from anions to cations, so they compare only between sites with like neighbours, and to about 0.03 electron. In our tests such counts followed large changes of a gradient, but not always those of about 10%.", "At Rh and Sn, a coarser mesh of k-points may change the gradient by up to a quarter, or by 0.04 × 10²¹ V/m² where it is small."]}, "run_times": {"this_property": ["r²SCAN single point with electric field gradients, 2 runs (8 atoms): 12 s (1,080 k-points) and 19 s (2,520 k-points) on 16 vCPUs (AMD EPYC).", "r²SCAN single point (8 atoms, 576 k-points): 36 s on 4 vCPUs (AMD EPYC).", "Together these used 11 vCPU-minutes."]}}